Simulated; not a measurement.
{"material": "amorphous Sn₆₂Zn₃₀In₈ oxide", "family": "amorphous oxide semiconductors", "design": {"base": "Sn", "second": "In", "second_percent": 8, "third": "Zn", "third_percent": 30, "fourth": null, "fourth_percent": 0}, "nominal_atomic_percent": {"In": 3.01, "O": 62.41, "Sn": 23.31, "Zn": 11.28}, "method": "One cell of this glass, which learned potentials quenched from the melt and DFT then relaxed. One cell's values scatter about the glass's. Springs kept the hot anions from pairing. So fast a quench leaves more disorder than a real glass has, and the composition may really crystallise or unmix. VASP then calculated the cells in r²SCAN+rVV10 at one k-point, without spin. A cell counts as relaxed if no force is over 0.15 eV/Å. A learned potential proposes how the ions follow a strain or a field, and directions in which it slides are pinned. That can leave one cell's modulus a fifth too high. The moduli are Voigt's averages, an upper bound. Neighbours are counted within 1.32 times the cation's usual distance to its three nearest anions, and their means are over the cations. The mean bond length averages each kind of bond's median. The formation energy is from the elements' crystals and molecules, whose runs had their own cutoff and k-meshes, with no correction. The electrons' responses are plain r²SCAN's. ε∞ is from our DFT code, by perturbation theory on a 3×3×3 mesh, with the cells as VASP had relaxed them. The ions' part of κ is VASP's, with Born charges from a finite field at one k-point. The spectrum is VASP's, of independent electrons on a 3×3×3 mesh, with the empty bands raised by HSE06's shift. Tauc's line is fitted where α is 30,000 to 200,000 per cm, and no gap is given where it ends well below the cells' lowest transitions. The index is at 633 nm, from our DFT code's ε∞, with that spectrum's dispersion.", "check_against_measurements": {"summary": "Against measurements on dense films and bulk glasses of oxides and oxynitrides, this method's mean error, and its root-mean-square error in a change, were: density 1% low and 5% (45 cases); Young's modulus 18% low and 21% (29 cases); index 1% high and 3% (34 cases); dielectric constant κ 3% low and 37% (76 cases); Tauc gap 13% low and 23% (31 cases, and 1 with no value). Over amorphous materials of all sorts, they were 1% high and 2% for 50 bond lengths, and 1% high and 13% for 53 coordination numbers. No formation energy or thermal conductivity was compared. Those cases had ε∞ from VASP's finite field at one k-point, so the index and κ with our DFT code's ε∞ haven't been compared with measurements.", "properties": {"density": {"bar": "met", "least_change_taken_as_resolved": "12%"}, "Young's modulus": {"bar": "missed, with an error in a change of 21% (23% among films), against a bar of 11% and 64% for predicting no change", "least_change_taken_as_resolved": "26%"}, "refractive index": {"bar": "missed, with an error in a change of 4.1% among films, against a bar of 3.5% and 19% for predicting no change", "least_change_taken_as_resolved": "7%"}, "dielectric constant κ": {"bar": "missed, with an error in a change of 37% (45% among films), against a bar of 15% and 90% for predicting no change", "least_change_taken_as_resolved": "57%"}, "mean bond length": {"bar": "missed, with an error in a change of 2.7% among films, against a bar of 2% and 22% for predicting no change", "least_change_taken_as_resolved": "4%"}, "mean coordination number": {"bar": "missed, with an error in a change of 13% (15% among films), against a bar of 10% and 69% for predicting no change", "least_change_taken_as_resolved": "17%"}}}, "atoms_in_the_cell": {"In": 2, "O": 63, "Sn": 24, "Zn": 12}, "density_g_per_cm3": 6.562, "youngs_modulus_gpa": 128.902, "mean_coordination": 5.5, "mean_bond_length_angstrom": 2.052, "formation_energy_ev_per_atom": -1.735, "static_dielectric_constant": 15.336, "refractive_index": 2.155, "bulk_modulus_gpa": 118.698, "shear_modulus_gpa": 48.863, "electronic_dielectric_constant": 4.4, "hse06_gap_between_levels_at_gamma_ev": 2.286, "failures": [], "structure_from_the_learned_potential": {"cubic_cell_side_angstrom": 10.74, "positions_angstrom": {"In": [[3.961, 2.952, 3.299], [1.8, 10.578, 3.338]], "O": [[7.548, 8.766, 8.484], [6.25, 3.975, 8.072], [3.659, 4.831, 7.012], [2.133, 1.767, 7.659], [0.187, 0.72, 2.015], [4.752, 9.743, 7.883], [9.713, 4.102, 9.043], [4.909, 9.67, 2.382], [6.622, 5.546, 6.045], [1.572, 0.789, 9.863], [1.593, 9.275, 1.295], [4.357, 4.699, 9.977], [10.211, 1.189, 7.512], [6.565, 2.313, 5.837], [6.922, 8.103, 0.396], [7.553, 10.207, 3.153], [7.337, 8.076, 5.856], [6.263, 0.155, 0.029], [5.434, 7.045, 8.97], [8.343, 7.599, 2.946], [2.755, 6.518, 3.428], [7.591, 1.383, 8.538], [4.029, 2.006, 0.01], [3.811, 9.798, 10.394], [4.4, 7.127, 1.032], [10.687, 6.516, 3.114], [1.693, 6.15, 0.78], [0.076, 9.035, 9.397], [5.926, 2.002, 2.906], [7.665, 0.04, 6.227], [0.65, 3.794, 7.118], [7.438, 5.283, 0.685], [8.418, 2.211, 1.684], [2.274, 3.584, 2.068], [10.721, 3.514, 3.328], [4.663, 4.805, 4.453], [9.026, 10.171, 0.288], [3.241, 1.077, 2.509], [6.888, 2.943, 10.567], [3.881, 2.532, 5.384], [1.228, 1.222, 4.971], [9.506, 6.387, 5.503], [0.252, 6.343, 8.337], [10.065, 1.81, 10.424], [5.142, 10.672, 5.325], [2.446, 9.162, 4.689], [8.831, 3.724, 6.199], [2.577, 7.42, 9.169], [8.699, 1.56, 4.471], [10.685, 9.474, 3.803], [1.872, 4.518, 4.792], [8.239, 6.046, 8.24], [1.541, 7.049, 6.117], [5.907, 7.182, 3.478], [1.442, 3.808, 9.971], [4.416, 7.39, 6.25], [5.007, 4.275, 1.879], [10.484, 8.962, 6.531], [9.716, 6.934, 0.121], [2.23, 9.782, 7.37], [10.215, 4.578, 1.089], [7.983, 4.811, 3.268], [4.687, 1.569, 8.141]], "Sn": [[7.51, 6.54, 4.548], [0.287, 5.48, 10.167], [6.692, 0.79, 4.402], [6.867, 3.582, 1.841], [6.696, 7.074, 7.47], [3.219, 0.289, 8.751], [3.199, 6.007, 5.368], [1.977, 2.836, 5.927], [4.542, 0.392, 1.136], [0.519, 2.457, 8.776], [8.468, 1.83, 6.738], [6.59, 8.661, 2.275], [9.798, 5.166, 7.185], [3.919, 9.288, 5.992], [0.299, 10.376, 0.158], [9.027, 6.123, 1.796], [10.423, 2.622, 1.58], [0.189, 7.786, 4.772], [8.013, 1.131, 10.509], [2.743, 7.913, 0.399], [1.344, 5.134, 2.862], [5.36, 3.889, 6.196], [1.099, 8.128, 7.937], [5.221, 2.962, 9.422]], "Zn": [[3.057, 3.861, 0.372], [8.595, 9.234, 6.876], [8.72, 8.398, 10.025], [5.807, 9.116, 9.659], [5.845, 6.314, 0.028], [9.117, 3.477, 4.309], [7.809, 4.519, 9.429], [9.4, 0.057, 3.327], [3.807, 5.976, 8.576], [0.703, 0.058, 6.406], [6.049, 0.375, 7.346], [4.55, 6.051, 2.688]]}}, "structure_relaxed_by_dft": {"cubic_cell_side_angstrom": 10.722, "positions_angstrom": {"In": [[3.945, 2.938, 3.296], [1.794, 10.551, 3.331]], "O": [[7.521, 8.767, 8.461], [6.256, 3.965, 8.055], [3.654, 4.821, 7.001], [2.135, 1.78, 7.658], [0.191, 0.716, 2.016], [4.733, 9.716, 7.88], [9.691, 4.097, 9.031], [4.9, 9.654, 2.389], [6.606, 5.537, 6.034], [1.562, 0.783, 9.854], [1.576, 9.25, 1.308], [4.365, 4.69, 9.96], [10.184, 1.187, 7.508], [6.558, 2.323, 5.804], [6.925, 8.079, 0.393], [7.544, 10.192, 3.144], [7.334, 8.069, 5.831], [6.263, 0.151, 0.052], [5.416, 7.035, 8.954], [8.338, 7.595, 2.946], [2.756, 6.508, 3.408], [7.576, 1.376, 8.534], [4.012, 1.994, 10.714], [3.797, 9.79, 10.394], [4.406, 7.129, 1.021], [10.672, 6.512, 3.097], [1.701, 6.135, 0.779], [0.073, 9.016, 9.383], [5.907, 1.977, 2.88], [7.65, 0.04, 6.217], [0.634, 3.789, 7.093], [7.431, 5.268, 0.684], [8.416, 2.215, 1.69], [2.245, 3.557, 2.052], [10.705, 3.515, 3.336], [4.667, 4.794, 4.442], [9.006, 10.148, 0.288], [3.226, 1.076, 2.502], [6.866, 2.927, 10.565], [3.874, 2.52, 5.384], [1.228, 1.213, 4.96], [9.489, 6.367, 5.483], [0.261, 6.332, 8.318], [10.047, 1.816, 10.409], [5.131, 10.646, 5.316], [2.455, 9.135, 4.668], [8.802, 3.724, 6.198], [2.571, 7.413, 9.158], [8.692, 1.558, 4.47], [10.663, 9.456, 3.804], [1.882, 4.509, 4.775], [8.223, 6.062, 8.22], [1.547, 7.034, 6.102], [5.893, 7.167, 3.462], [1.453, 3.809, 9.935], [4.422, 7.382, 6.236], [4.987, 4.253, 1.869], [10.467, 8.936, 6.523], [9.706, 6.925, 0.111], [2.218, 9.776, 7.362], [10.201, 4.573, 1.088], [7.958, 4.804, 3.262], [4.693, 1.556, 8.12]], "Sn": [[7.49, 6.524, 4.534], [0.295, 5.473, 10.147], [6.676, 0.785, 4.395], [6.856, 3.575, 1.846], [6.669, 7.075, 7.446], [3.212, 0.3, 8.746], [3.203, 6.002, 5.35], [1.967, 2.83, 5.915], [4.545, 0.4, 1.145], [0.512, 2.459, 8.762], [8.442, 1.833, 6.73], [6.583, 8.649, 2.265], [9.774, 5.165, 7.172], [3.903, 9.279, 5.992], [0.293, 10.354, 0.163], [9.012, 6.124, 1.787], [10.422, 2.618, 1.588], [0.184, 7.764, 4.763], [8.006, 1.135, 10.502], [2.739, 7.905, 0.408], [1.341, 5.124, 2.849], [5.349, 3.88, 6.189], [1.101, 8.116, 7.921], [5.221, 2.952, 9.4]], "Zn": [[3.058, 3.853, 0.371], [8.586, 9.223, 6.864], [8.705, 8.382, 9.99], [5.79, 9.091, 9.656], [5.833, 6.29, 0.014], [9.098, 3.479, 4.311], [7.799, 4.535, 9.427], [9.387, 0.066, 3.328], [3.785, 5.962, 8.568], [0.675, 0.058, 6.394], [6.057, 0.342, 7.359], [4.545, 6.033, 2.662]]}}, "run_times": ["r²SCAN response to a field in our DFT code, 4 runs (101 atoms): 32 to 43 s each on one H100."]}